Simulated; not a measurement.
{"formula": "BiCr2TiO8", "space_group": "Cmmm", "property": "relaxed structure and formation energy", "method": {"name": "r²SCAN+U (U = 1 eV on Cr and 1.4 eV on Ti)", "program": "dft", "known_error": "On oxides and halides with a U in our tests, it missed measured formation enthalpies by 0.03 eV per atom and volumes by 1% on average. Its competing phases and elements may have used any of our builds. Put on one zero, their energies agreed within 0.13 meV per atom in nine of ten, but about one magnetic run in fifty ended in another state."}, "notes": ["A learned potential took the relaxation's first steps, and DFT finished it. No distortion of lower symmetry was looked for, except any that an order of spins or orbitals brings, so the crystal may be unstable against one.", "The values with spin–orbit coupling rest on a further run, with no atom moved and the spins started along c. All the others leave it out. In our tests on four compounds of Pb, formation energies lay 0.12 eV per atom below measured enthalpies on average without the coupling, and 0.03 below with it.", "The hull is built from a list of measured and predicted phases of these elements, in the same method. Most of those were relaxed by a learned potential and then loosely by DFT, which in a few left the potential's cell as it was.", "The energies of the metals with a U, and of O₂, F₂ and Cl₂, each have a shift that is fitted to measured formation enthalpies.", "The states at the Fermi level are averaged over about 0.1 eV.", "A label such as O1 counts that element's sites, in the structure's order.", "The formation energy is relative to rhombohedral Bi, Cr's fitted energy, Ti's fitted energy and O₂'s fitted energy.", "Our list of phases has no other structure of this formula, so none was compared.", "r²SCAN+U can choose the wrong magnetic order, or give one to a crystal that really has none."], "caution": "Some of these results are doubtful; see the notes after them.", "structure": {"cell": {"a": 6.483, "b": 6.516, "c": 6.18}, "sites": [["Bi", "2a", 0, 0, 0], ["Cr", "4l", 0, 0.5, 0.2622], ["Ti", "2d", 0, 0, 0.5], ["O", "4g", 0.3183, 0, 0], ["O", "4h", 0.3083, 0, 0.5], ["O", "8n", 0, 0.2017, 0.2672]], "relaxed_in": "r²SCAN+U (U = 1 eV on Cr and 1.4 eV on Ti)", "before_relaxation": {"source": "a calculated one from the Alexandria database", "space_group": "Cmmm", "cell": {"a": 6.596, "b": 6.637, "c": 6.277}, "sites": [["Bi", "2a", 0, 0, 0], ["Cr", "4l", 0, 0.5, 0.2619], ["Ti", "2d", 0, 0, 0.5], ["O", "4g", 0.3198, 0, 0], ["O", "4h", 0.3069, 0, 0.5], ["O", "8n", 0, 0.1999, 0.2703]]}}, "values": {"formation_energy_eV_per_atom": -2.082, "energy_above_hull_meV_per_atom": 112, "band_gap_eV": 0.0, "states_at_fermi_level_per_eV_per_atom": 0.19, "unenhanced_sommerfeld_coefficient_mJ_per_K2_per_mol_of_atoms": 0.46, "density_g_per_cm3": 6.22, "volume_Å3_per_atom": 10.88, "magnetic_order": "ferromagnetic", "kind_of_order_is_decided_in_this_method": true, "net_moment_μB_per_formula_unit": 5.0, "formation_energy_with_spin_orbit_eV_per_atom": -2.043, "band_gap_with_spin_orbit_eV": 0.0, "states_at_fermi_level_with_spin_orbit_per_eV_per_atom": 0.2, "dimensions_of_bonding": 3, "is_polar": false, "nearest_neighbours_Å": {"Cr–O": 1.92, "Ti–O": 1.95, "Bi–O": 2.06}, "neighbours": {"Bi": "6 O (2 at 2.06 and 4 at 2.11 Å) [BiO₆ octahedron, angles 77 to 103°]", "Cr": "6 O (2 at 1.92, 2 at 1.94 and 2 at 2.00 Å) [CrO₆ octahedron, angles 72 to 104°]", "Ti": "6 O (4 at 1.95 and 2 at 2.00 Å) [TiO₆ octahedron, angles 85 to 95°]", "O1": "2 Cr at 2.00 Å and 1 Bi at 2.06 Å", "O2": "2 Cr at 1.92 Å and 1 Ti at 2.00 Å", "O3": "1 Cr at 1.94 Å, 1 Ti at 1.95 Å and 1 Bi at 2.11 Å"}, "shortest_distances_of_other_pairs_Å": {"Cr–Cr": 2.94, "Bi–Ti": 3.09, "Cr–Ti": 3.56, "Bi–Cr": 3.62}, "lowest_mixture_of_other_formulas": [{"formula": "CrO2", "space_group": "P4_2/mnm", "share_of_atoms": 0.375, "formation_energy_eV_per_atom": -2.077, "structure_is_from": "the Materials Project"}, {"formula": "Bi6Cr2O15", "space_group": "Ccc2", "share_of_atoms": 0.287, "formation_energy_eV_per_atom": -1.566, "structure_is_from": "the Materials Project"}, {"formula": "TiO2", "space_group": "I4_1/amd", "share_of_atoms": 0.25, "formation_energy_eV_per_atom": -3.301, "structure_is_from": "the Materials Project"}, {"formula": "Bi2Cr4O15", "space_group": "P-1", "share_of_atoms": 0.087, "formation_energy_eV_per_atom": -1.592}], "energy_above_that_mixture_meV_per_atom": 112}, "notes_on_the_results": {"notes": ["Through its 6 O, Bi shares edges with 2 Ti, and corners with 8 Cr. Through its 6 O, Cr shares edges with 2 Cr, and corners with 4 Bi and 4 Ti. Through its 6 O, Ti shares edges with 2 Bi, and corners with 8 Cr.", "The TiO₂ in the mixture lies 8 meV per atom below its usual form, which is in space group P4_2/mnm (COD 9001681).", "Occupations of the d shells' natural orbitals, out of 1 for each spin, with U = 1 eV on Cr and 1.4 eV on Ti: Cr, majority 0.97, 0.88, 0.84, 0.35, 0.34 and minority 0.26 × 2, 0.11 × 2, 0.08; Ti, majority 0.30, 0.29, 0.22, 0.19, 0.11 and minority 0.29, 0.28, 0.16 × 2, 0.10.", "The electrons with a U may settle in several states, and this is the lowest that a search found in this cell.", "It has no gap, as the valence and conduction bands overlap, by at least 0.40 eV.", "With spin–orbit coupling it has no gap, as the valence and conduction bands, of both spins together, overlap by at least 0.39 eV. Without it there is none, as they overlap by at least 0.40 eV. The two overlaps come from different k-points, so a change in them needn't all be the coupling's.", "The crystal comes out as a metal with its U, which suits insulators: a U favours moments, and an order of charges or orbitals that would open a gap can be missed."]}, "run_times": {"relaxation_and_ground_state": ["The learned potential PET-OMat, first guess at the structure, which DFT may not use (12 atoms): 8 s on 4 vCPUs (AMD EPYC).", "r²SCAN+U single point, 17 runs (12 atoms): from 7 s (36 k-points, spin-polarised, light settings) to 27 s (200 k-points, spin-polarised, light settings) on 4 vCPUs, summing to 4.2 min.", "r²SCAN+U single point, 16 runs (spin-polarised): from 10 s (24 atoms, 5×5×5 k-mesh, light settings) to 95 s (48 atoms, 192 k-points) on 16 vCPUs, summing to 6.2 min.", "r²SCAN+U search for the lowest filling of the orbitals, 2 runs (12 atoms, 32 k-points, spin-polarised, light settings): 11 to 14 s each on 4 vCPUs.", "r²SCAN+U relaxation, 4 runs (spin-polarised): from 12 s (12 atoms, 256 k-points, 7 steps) to 94 s (48 atoms, 72 k-points, 7 steps) on 16 vCPUs (AMD EPYC), summing to 2.9 min.", "r²SCAN+U single point with band energies, 5 runs (12 atoms, 768 k-points, spin-polarised): from 10 s (bands at 10 k-points) to 52 s (bands at 888 k-points) on 16 vCPUs (AMD EPYC), summing to 1.9 min.", "r²SCAN+U single point with density of states (12 atoms, 245 k-points, 1,960-point k-mesh for the density of states, spin-polarised): 16 s on 16 vCPUs (AMD EPYC).", "r²SCAN+U+SOC single point with density of states (12 atoms, 245 k-points, 1,960-point k-mesh for the density of states): 59 s on 16 vCPUs (AMD EPYC).", "r²SCAN+U+SOC single point with band energies (12 atoms, 245 k-points, bands at 17 k-points): 20 s on 16 vCPUs (AMD EPYC).", "Together these used 3.7 vCPU-hours."]}}